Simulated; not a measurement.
{"formula": "KY(CO3)2", "space_group": "C2/c", "property": "effective masses", "method": {"name": "r²SCAN without spin–orbit coupling or phonons, as the bare bands' conductivity masses, averaged over each edge's carriers at 300 K", "program": "The DFT code and BoltzTraP2 26.3.1", "known_error": "We have no test on bands as narrow as its holes', whose masses depend strongly on the functional, and whose real carriers often hop as small polarons, while in our tests the electrons' masses of 12 semiconductors were 8% off HSE06's."}, "notes": ["A carrier's mass is the harmonic mean over directions.", "The distance to the next band is the least at one k-point, among the states within 0.1 eV of the edge.", "Coordinates of k are in the reciprocal axes of the conventional cell.", "The remaining notes are on the crystal's structure and ground state.", "The gap in r²SCAN is typically 20 to 30% too narrow, by our tests."], "structure": {"cell": {"a": 8.388, "b": 9.565, "c": 6.908, "beta": 110.18}, "sites": [["K", "4e", 0, 0.1234, 0.25], ["Y", "4e", 0, 0.5945, 0.25], ["C", "8f", 0.2311, 0.3756, 0.2549], ["O", "8f", 0.0848, 0.3826, 0.105], ["O", "8f", 0.1739, 0.2302, 0.7233], ["O", "8f", 0.2317, 0.0212, 0.619]], "relaxed_in": "r²SCAN", "starting_structure": "a calculated one from the Materials Project"}, "values": {"electron_mass_mₑ": 1.3, "electron_masses_by_direction_mₑ": {"at 2° from the normal to the bc plane": 1.0, "along b": 1.1, "at 2° from c": 2.9}, "electron_density_of_states_mass_mₑ": 1.4, "effective_density_of_conduction_states_at_300_K_per_cm3": 4.2e+19, "conduction_bottom_at": "zone-boundary point k = (0, 1, 0)", "distance_to_the_next_conduction_band_eV": 0.25, "hole_mass_mₑ": 3.3, "hole_masses_by_direction_mₑ": {"at 12° from [101]": 2.2, "along b": 2.7, "along [10−1]": 13}, "hole_density_of_states_mass_mₑ": 4.3, "effective_density_of_valence_states_at_300_K_per_cm3": 2.2e+20, "valence_top_at": "zone-boundary point k = (0, 1, 0)", "distance_to_the_next_valence_band_eV": 0.39}, "ground_state": {"method": "r²SCAN", "program": "dft", "energy_above_hull_meV_per_atom": 0, "magnetic_order": "none"}, "run_times": {"this_property": ["r²SCAN single point with band energies, 5 runs (20 atoms, 45 k-points): from 12 s (bands at 63 k-points) to 28 s (bands at 320 k-points) on 16 vCPUs (Intel Xeon), summing to 1.7 min.", "BoltzTraP2, band interpolation and Boltzmann transport (20 atoms, 5 bands, 530 irreducible k-points): 5 s on 4 vCPUs (Intel Xeon).", "Together these used 27 vCPU-minutes."]}}